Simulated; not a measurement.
{"formula": "Ni6Cu5Ga", "space_group": "Immm", "property": "altermagnetism and spin splitting", "method": {"name": "r²SCAN", "program": "dft", "known_error": "Its classing of a given order agreed with a second analysis for all 137 antiferromagnets in our tests, so it is as sure as the calculated order and structure."}, "caution": "The crystal's structure or ground state is in some doubt; see the notes after the results.", "values": {"is_altermagnet": false, "largest_spin_moment_within_a_sphere_μB": 0.15}, "structure": {"cell": {"a": 3.597, "b": 6.836, "c": 10.76}, "sites": [["Ni", "4g", 0, 0.2536, 0], ["Ni", "8l", 0, 0.248, 0.3335], ["Cu", "2b", 0, 0.5, 0.5], ["Cu", "4i", 0, 0, 0.1645], ["Cu", "4j", 0.5, 0, 0.328], ["Ga", "2c", 0.5, 0.5, 0]], "relaxed_in": "r²SCAN", "starting_structure": "a calculated one from the Alexandria database"}, "ground_state": {"method": "r²SCAN", "program": "dft", "energy_above_hull_meV_per_atom": 61, "magnetic_order": "antiferromagnetic", "kind_of_order_is_decided_in_this_method": false}, "notes_on_the_results": {"notes": ["In the calculated order, spins are opposed in all of the Ni2–Ni2 pairs at 2.54 Å and in none of the Ni1–Ni1 pairs at 3.37 Å. An element's sites are numbered as they come in the structure. The real crystal's pattern can be another.", "It isn't an altermagnet, since a translation takes one spin's atoms to the other's, which makes the two spins' bands the same at every k-point. None of the orders that were searched is one.", "The remaining notes are on the crystal's structure and ground state.", "The magnetic order is undecided, since the lowest states are too close to rank with confidence. DFT often gives a metal weak moments that the real one lacks, so this one's may not be real."]}}